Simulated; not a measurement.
{"formula": "Sn4SiSe6", "space_group": "Cc", "property": "relaxed structure and formation energy", "method": {"name": "r²SCAN+rVV10", "program": "dft"}, "notes": ["The values with spin–orbit coupling rest on a further run, with no atom moved. All the others leave it out.", "The hull is built from a list of measured and predicted phases of these elements, in the same method. Most of those were relaxed by a learned potential and then loosely by DFT, which in a few left the potential's cell as it was.", "A label such as Sn1 counts that element's sites, in the structure's order.", "The formation energy is relative to grey Sn, diamond Si and trigonal Se.", "Our list of phases has no other structure of this formula, so none was compared.", "The gap in r²SCAN+rVV10 is typically 20 to 30% too narrow, by our tests."], "caution": "Some of these results are doubtful; see the notes after them.", "structure": {"cell": {"a": 17.306, "b": 6.933, "c": 13.136, "beta": 122.57}, "sites": [["Sn", "4a", 0, 0.0895, 0], ["Sn", "4a", 0.0005, 0.3609, 0.2702], ["Sn", "4a", 0.1733, 0.1619, 0.7965], ["Sn", "4a", 0.3161, 0.2933, 0.2008], ["Si", "4a", 0.2511, 0.2337, 0.5811], ["Se", "4a", 0.0178, 0.2447, 0.8202], ["Se", "4a", 0.0963, 0.2483, 0.5146], ["Se", "4a", 0.1432, 0.2159, 0.2097], ["Se", "4a", 0.2828, 0.4908, 0.5081], ["Se", "4a", 0.3008, 0.0278, 0.0285], ["Se", "4a", 0.3394, 0.2318, 0.7869]], "relaxed_in": "r²SCAN+rVV10", "before_relaxation": {"source": "a calculated one from the Alexandria database", "space_group": "Cc", "cell": {"a": 16.79, "b": 7.313, "c": 14.002, "beta": 124.35}, "sites": [["Sn", "4a", 0, 0.0584, 0], ["Sn", "4a", 0.0424, 0.398, 0.3142], ["Sn", "4a", 0.186, 0.156, 0.805], ["Sn", "4a", 0.3198, 0.3145, 0.1888], ["Si", "4a", 0.2695, 0.2201, 0.5929], ["Se", "4a", 0.028, 0.2176, 0.8384], ["Se", "4a", 0.1104, 0.2597, 0.5372], ["Se", "4a", 0.147, 0.1845, 0.2111], ["Se", "4a", 0.2892, 0.4635, 0.5064], ["Se", "4a", 0.3146, 0.0383, 0.0406], ["Se", "4a", 0.3652, 0.2237, 0.7904]]}}, "values": {"formation_energy_eV_per_atom": -0.38, "energy_above_hull_meV_per_atom": 105, "cohesive_energy_eV_per_atom": 3.55, "band_gap_eV": 1.25, "gap_is_direct": false, "least_direct_gap_eV": 1.33, "density_g_per_cm3": 4.88, "volume_Å3_per_atom": 30.19, "magnetic_order": "none", "formation_energy_with_spin_orbit_eV_per_atom": -0.372, "band_gap_with_spin_orbit_eV": 1.15, "least_direct_gap_with_spin_orbit_eV": 1.18, "dimensions_of_bonding": 3, "is_polar": true, "nearest_neighbours_Å": {"Si–Se": 2.23, "Sn–Se": 2.67}, "neighbours": {"Sn1": "3 Se (1 at 2.67, 1 at 2.76 and 1 at 2.82 Å) [SnSe₃ trigonal pyramid]", "Sn2 and Sn4": "5 Se at 2.72 to 3.43 Å [more Se from 3.77 Å]", "Sn3": "6 Se at 2.79 to 3.38 Å", "Si": "4 Se at 2.23 to 2.33 Å [SiSe₄ tetrahedron, angles 104 to 118°]", "Se1": "4 Sn at 2.76 to 2.97 Å", "Se2, Se5 and Se6": "1 Si at 2.27 to 2.33 Å and 3 Sn (2 at 2.79 to 2.98 and 1 at 3.25 to 3.43 Å)", "Se3": "4 Sn at 2.67 to 3.14 Å", "Se4": "1 Si at 2.23 Å and 2 Sn at 2.72 and 3.38 Å"}, "shortest_distances_of_other_pairs_Å": {"Sn–Si": 3.55, "Sn–Sn": 3.57}, "lowest_mixture_of_other_formulas": [{"formula": "SnSe", "space_group": "Pnma", "share_of_atoms": 0.727, "formation_energy_eV_per_atom": -0.478, "structure_is_from": "the Materials Project"}, {"formula": "SiSe2", "space_group": "P2_1/c", "share_of_atoms": 0.273, "formation_energy_eV_per_atom": -0.504, "structure_is_by_analogy": true}], "energy_above_that_mixture_meV_per_atom": 105}, "notes_on_the_results": {"notes": ["DFT reaches this structure both by itself and after a learned potential has taken the relaxation's first steps. No distortion of lower symmetry was looked for, except any that an order of spins or orbitals brings, so the crystal may be unstable against one.", "The crystal's relaxation moved far from the starting structure.", "Through its 3 to 6 Se, each Sn shares edges with 1 to 2 Sn and 0 to 1 Si, and corners with 6 to 10 Sn (Sn–Se–Sn 77 to 168°) and 1 to 2 Si. Through its 4 Se, Si shares edges with 3 Sn, and corners with 5 Sn.", "The SiSe₂ in the mixture lies 15 meV per atom below a measured form, which is in space group Ibam (COD 2107125).", "No moments survive from a start with parallel spins.", "The band gap is indirect, from a point near k = (0.6, 0.03, −0.47) to a point near k = (0, 0.53, 0). The least direct gap lies at a point near k = (0.5, 0, −0.33). Here k is in the reciprocal axes of the conventional cell."], "on_the_method": {"known_error": "On compounds with a large volume per atom in our tests, it missed measured formation enthalpies by 0.06 eV per atom and volumes by 1.7% on average. Its competing phases and elements may have used any of our builds. Put on one zero, their energies agreed within 0.13 meV per atom in nine of ten, but about one magnetic run in fifty ended in another state."}}, "run_times": {"relaxation_and_ground_state": ["The learned potential PET-MAD, first guess at the structure, which DFT may not use (22 atoms): 19 s on 4 vCPUs (AMD EPYC).", "r²SCAN+rVV10 single point, 3 runs (22 atoms): from 13 s to 27 s (both of those: 24 k-points, spin-polarised) on 16 vCPUs, summing to 58 s.", "r²SCAN+rVV10 single point (22 atoms, 12 k-points): 13 s on 4 vCPUs (AMD EPYC).", "r²SCAN+rVV10 relaxation, 4 runs (22 atoms): from 14 s (24 k-points, 2 steps) to 2.2 min (24 k-points, 16 steps) on 16 vCPUs (Intel Xeon), summing to 4.9 min.", "r²SCAN+rVV10 single point with band energies, 2 runs (22 atoms, 24 k-points): 35 s (bands at 46 k-points) and 1.8 min (bands at 54 k-points) on 16 vCPUs.", "r²SCAN+rVV10+SOC single point with band energies (22 atoms, 12 k-points, bands at 13 k-points): 44 s on 16 vCPUs (AMD EPYC).", "Together these used 2.4 vCPU-hours."]}}